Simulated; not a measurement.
{"formula": "Cs2RbInSb2", "space_group": "Ibam", "property": "Mössbauer parameters", "of": {"nucleus": "121Sb"}, "method": {"name": "r²SCAN+rVV10", "program": "dft", "known_error": "In our tests its isomer shifts missed 16 measured ones by 0.5 mm/s on average, and its quadrupole couplings missed 83 measured ones of various elements, three of them Sb's, by 10% in the median."}, "notes": ["The parameters are for atoms at rest. Velocities are for the γ ray of 37.13 keV. The coupling is eQVzz, for the ground level's tabulated quadrupole moment Q of −543 mb (Stone, IAEA, INDC(NDS)-0833, 2021).", "The isomer shift is against InSb, from the density at the nucleus by a straight line that is fitted to the measured shifts of 16 sites. In our tests that line put InSb itself at +0.47 mm/s, and not at zero. How well it ranks similar crystals hasn't been tested.", "Spin–orbit coupling is left out, which can move the gradients at and beside In and Sb. In our tests it moved some heavy elements' by next to nothing, and Bi's in Bi₂Se₃ by over half.", "The remaining notes are on the crystal's structure and ground state.", "Without spin–orbit coupling, a narrow gap in r²SCAN+rVV10 of a compound of Sb, Te, Hg or Tl can be too wide as well as too narrow."], "structure": {"cell": {"a": 8.365, "b": 16.575, "c": 7.602}, "sites": [["Cs", "8j", 0.2383, 0.3291, 0], ["Rb", "4a", 0, 0, 0.25], ["In", "4b", 0.5, 0, 0.25], ["Sb", "8j", 0.1872, 0.5955, 0]], "relaxed_in": "r²SCAN+rVV10", "starting_structure": "a calculated one from the Alexandria database"}, "values": {"sites": {"Sb": {"isomer_shift_mm_per_s": 0.39, "quadrupole_coupling_mm_per_s": 11.54, "Vzz_1e21_V_per_m2": -26.3, "asymmetry": 0.17, "Vzz_axis": "at 89° to its shortest bond (to In)"}}}, "ground_state": {"method": "r²SCAN+rVV10", "program": "dft", "energy_above_hull_meV_per_atom": 0, "magnetic_order": "none"}, "notes_on_the_results": {"notes": ["By Löwdin's projections, Sb's valence shell holds 1.60 s and 3.93 p electrons, of which the p orbital along the axis of Vzz holds 1.53 electrons, and the two across it 1.20 each on average. These counts move charge from anions to cations, so they compare only between sites with like neighbours, and to about 0.03 electron. In our tests such counts followed large changes of a gradient, but not always those of about 10%. In a few test crystals an s electron was worth about −19 mm/s of shift, and a p electron +1."]}, "run_times": {"this_property": ["r²SCAN+rVV10 single point with electric field gradients (12 atoms, 75 k-points): 46 s on 4 vCPUs (Intel Xeon).", "r²SCAN+rVV10 single point (12 atoms, 75 k-points): 62 s on 4 vCPUs (Intel Xeon).", "Together these used 7.2 vCPU-minutes."]}}